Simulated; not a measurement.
{"formula": "Hf4CoSi", "space_group": "P4/mcc", "property": "relaxed structure and formation energy", "method": {"name": "r²SCAN", "program": "dft", "known_error": "On magnetic metals in our tests, it missed measured formation enthalpies by 0.08 eV per atom and volumes by 2% on average. Its competing phases and elements may have used any of our builds. Put on one zero, their energies agreed within 0.13 meV per atom in nine of ten, but about one magnetic run in fifty ended in another state."}, "notes": ["A learned potential took the relaxation's first steps, and DFT finished it. No distortion of lower symmetry was looked for, except any that an order of spins or orbitals brings, so the crystal may be unstable against one.", "The values with spin–orbit coupling rest on a further run, with no atom moved and the spins started along c. All the others leave it out.", "The hull is built from a list of measured and predicted phases of these elements, in the same method. Most of those were relaxed by a learned potential and then loosely by DFT, which in a few left the potential's cell as it was.", "In our tests the cohesive energies of 22 transition metals missed by 0.4 eV per atom on average, and a compound carries its elements' errors in proportion.", "The states at the Fermi level are averaged over about 0.1 eV.", "The formation energy is relative to hcp Hf, ferromagnetic fcc Co (lower in r²SCAN than its usual form) and diamond Si.", "Our list of phases has no other structure of this formula, so none was compared.", "r²SCAN puts the magnetic metals Cr, Fe and Co too low in energy beside many of their compounds, so one that has been made can seem unstable, most of all where that element is among its competing phases. In our tests, the formation energies of CoSb, Co₂P, Zr₂Co, HfCo₂, FeGe, FeSi and Cr₃Si lay about 0.1 to 0.2 eV per atom above measured ones, but those of Pt's alloys with Cr or Fe (CrPt₃, FePt, FePt₃ and Fe₃Pt) lay about as far below."], "caution": "Some of these results are doubtful; see the notes after them.", "values": {"formation_energy_eV_per_atom": -0.449, "energy_above_hull_meV_per_atom": 83, "cohesive_energy_eV_per_atom": 6.26, "band_gap_eV": 0.0, "states_at_fermi_level_per_eV_per_atom": 0.97, "unenhanced_sommerfeld_coefficient_mJ_per_K2_per_mol_of_atoms": 2.3, "density_g_per_cm3": 12.16, "volume_Å3_per_atom": 18.23, "magnetic_order": "antiferromagnetic", "kind_of_order_is_decided_in_this_method": false, "net_moment_μB_per_formula_unit": 0.0, "formation_energy_with_spin_orbit_eV_per_atom": -0.456, "band_gap_with_spin_orbit_eV": 0.0, "states_at_fermi_level_with_spin_orbit_per_eV_per_atom": 1.03, "dimensions_of_bonding": 3, "is_polar": false, "nearest_neighbours_Å": {"Co–Co": 2.64, "Si–Si": 2.64, "Hf–Co": 2.68}, "neighbours": {"Hf": "2 Co at 2.68 Å, 2 Si at 2.81 Å and 11 Hf at 2.97 to 3.51 Å", "Co": "2 Co at 2.64 Å and 8 Hf at 2.68 Å", "Si": "2 Si at 2.64 Å and 8 Hf at 2.81 Å"}, "lowest_mixture_of_other_formulas": [{"formula": "Hf2Si", "space_group": "I4/mcm", "share_of_atoms": 0.5, "formation_energy_eV_per_atom": -0.789, "structure_is_from": "the Materials Project"}, {"formula": "HfCo", "space_group": "Pm-3m", "share_of_atoms": 0.333, "formation_energy_eV_per_atom": -0.412, "structure_is_from": "the Materials Project"}, {"formula": "Hf", "share_of_atoms": 0.167}], "energy_above_that_mixture_meV_per_atom": 83}, "structure": {"cell": {"a": 6.431, "c": 5.29}, "sites": [["Hf", "8m", 0.1547, 0.328, 0], ["Co", "2a", 0, 0, 0.25], ["Si", "2c", 0.5, 0.5, 0.25]], "relaxed_in": "r²SCAN", "before_relaxation": {"source": "a calculated one from the Alexandria database", "space_group": "P4/mcc", "cell": {"a": 6.47, "c": 5.274}, "sites": [["Hf", "8m", 0.1542, 0.3285, 0], ["Co", "2a", 0, 0, 0.25], ["Si", "2c", 0.5, 0.5, 0.25]]}}, "notes_on_the_results": {"notes": ["The magnetic order is undecided, since the lowest states are too close to rank with confidence. DFT often gives a metal weak moments that the real one lacks, so this one's may not be real."]}, "run_times": {"relaxation_and_ground_state": ["The learned potential PET-OMat, first guess at the structure, which DFT may not use (12 atoms): 7 s on 4 vCPUs (AMD EPYC).", "r²SCAN single point, 7 runs (12 atoms): from 22 s (48 k-points, spin-polarised) to 76 s (200 k-points, spin-polarised, light settings) on 4 vCPUs (Intel Xeon), summing to 6.0 min.", "r²SCAN single point, 8 runs (spin-polarised): from 30 s (24 atoms, 108 k-points, light settings) to 2.7 min (24 atoms, 128 k-points, light settings) on 16 vCPUs (Intel Xeon), summing to 9.7 min.", "r²SCAN relaxation (12 atoms, 160 k-points, spin-polarised, 5 steps): 20 s on 16 vCPUs (AMD EPYC).", "r²SCAN single point (24 atoms, 100 k-points, spin-polarised, light settings): 2.5 min on 16 vCPUs (Intel Xeon).", "r²SCAN single point with band energies (24 atoms, 192 k-points, bands at 78 k-points, spin-polarised): 2.3 min on 16 vCPUs (Intel Xeon).", "r²SCAN single point with density of states (24 atoms, 54 k-points, 432-point k-mesh for the density of states, spin-polarised): 42 s on 16 vCPUs (Intel Xeon).", "r²SCAN+SOC single point with density of states (24 atoms, 54 k-points, 432-point k-mesh for the density of states): 3.8 min on 16 vCPUs (Intel Xeon).", "Together these used 5.5 vCPU-hours."]}}